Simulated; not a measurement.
{"formula": "LaCu7O12", "space_group": "Im-3", "property": "refractive index and optical absorption", "method": {"name": "r²SCAN by independent particles, moved to HSE06's gap, without excitons, local fields, phonons or spin–orbit coupling", "program": "dft", "known_error": "We have no test on magnets, and in our tests on 54 other crystals with direct gaps over 1.2 eV, it missed the refractive index measured below the gap by 3% on average."}, "notes": ["HSE06 can hold up moments and open a false gap in a compound of more than divalent copper that is really a metal.", "The onsets share the error of HSE06's gap. In our tests on nine magnetic oxides of copper, HSE06's gap was always wider than the measured one, by 1.4 eV on average.", "The remaining notes are on the crystal's structure and ground state.", "r²SCAN can choose the wrong magnetic order, or give one to a crystal that really has none."], "caution": "Some of these results are doubtful; see the notes after them.", "structure": {"cell": {"a": 7.291}, "sites": [["La", "2a", 0, 0, 0], ["Cu", "6b", 0, 0.5, 0.5], ["Cu", "8c", 0.25, 0.25, 0.25], ["O", "24g", 0, 0.1723, 0.3132]], "relaxed_in": "r²SCAN", "starting_structure": "a calculated one from the Alexandria database"}, "values": {"refractive_index_at_long_wavelengths": 3.78, "electronic_permittivity": 14.3, "refractive_index_at_589_nm": 6.44, "abbe_number": null, "onset_of_direct_absorption_at_1_per_μm_eV": 1.94, "onset_above_band_gap_eV": 0.17, "onset_of_direct_absorption_at_10_per_μm_eV": 1.95, "direct_absorption_at_589_nm_per_μm": 80, "efficiency_of_an_ideal_solar_cell_0.5_μm_thick_by_direct_absorption_percent": 21.5}, "ground_state": {"method": "r²SCAN", "program": "dft", "energy_above_hull_meV_per_atom": 4, "magnetic_order": "antiferromagnetic"}, "notes_on_the_results": {"notes": ["Every transition is moved up by 1.30 eV, which makes the least direct gap 1.94 eV, as in HSE06. The band gap in HSE06 is 1.78 eV, and without phonons nothing is absorbed between the two.", "The transition across r²SCAN's least direct gap is forbidden or nearly so: its Kane energy 2|p|²/m is under 0.01 eV. No transition at that point up to 3.0 eV higher has a mean Kane energy of 1 eV. But absorption is strong just above that gap, so the transition across the least direct gap doesn't describe the edge.", "Up to 9 eV, the mean ε₂, smoothed, has peaks of 33 at 2.1 eV and 1.5 at 7.9 eV.", "Light of 589 nm lies above the direct gap, so the index there is the real part of a complex one, which we haven't tested and which can change fast with the wavelength. The index doesn't rise from 656 nm to 486, where it is 5.98 and 4.52, so it has no Abbe number.", "Sunlight (AM1.5G) offers 20.3 mA/cm² above the band gap of 1.78 eV, of which a film 500 nm thick on a mirror, with no reflection at its front, absorbs 15.9. With only the radiative loss of a perfect absorber with that gap, a film's efficiency would be 21.5%. That is as uncertain as the absorption near the edge.", "The shift exceeds the gap that it corrects, so the strength of the absorption near the edge is uncertain. Where that absorption is strong, the index is uncertain too, even at long wavelengths. In a magnet one shift for all transitions is crude, and those within an ion's own shell, which colour many such crystals, are missing. r²SCAN misplaces the f levels of La, so the transitions from or to them are unreliable.", "The remaining notes are on the crystal's structure and ground state.", "Without a U, the gap in r²SCAN of a compound with moments on an open d shell can be several times too narrow."]}, "run_times": {"this_property": ["HSE06 single point with band energies (40 atoms, 3×3×3 k-mesh, bands at 3 k-points, spin-polarised): 5.6 min on 32 vCPUs (AMD EPYC).", "r²SCAN single point with independent-particle optics, 2 runs (40 atoms, 5×5×5 k-mesh, spin-polarised): 33 s (1 k-point for the optics, 72 empty bands) and 24 min (120 empty bands) on 16 vCPUs.", "Together these used 9.6 vCPU-hours."]}}